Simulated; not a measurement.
{"formula": "CoPtGa2", "space_group": "P4/mmm", "property": "magnetic ground state among collinear orders", "method": {"name": "r²SCAN", "program": "dft", "known_error": "On metals of V to Ni other than oxides and halides in our tests, it told rightly whether a magnet has a net moment or is an antiferromagnet in 82 of 96, made strong magnets' net moments 14% too large on average, and gave moments to 13 of 22 that have no magnetic order. Its competing phases and elements may have used any of our builds. Put on one zero, their energies agreed within 0.13 meV per atom in nine of ten, but about one magnetic run in fifty ended in another state."}, "notes": ["The moments are spins alone, and a site's is that within a sphere whose radius is about 0.4 of its atom's shortest bond.", "The values with spin–orbit coupling rest on a further run, with no atom moved and the spins started along c. All the others leave it out.", "The polarisation is averaged over about 0.1 eV.", "Moments that are too large can reverse the polarisation's sign, as they do in iron.", "r²SCAN puts the magnetic metals Cr, Fe and Co too low in energy beside many of their compounds, so one that has been made can seem unstable, most of all where that element is among its competing phases.", "In our tests r²SCAN made most magnetic metals' net moments too large, a few by over half. A weak moment can be several times too large, and even a large one may not be real."], "caution": "Some of these results are doubtful; see the notes after them.", "values": {"magnetic_order": "ferromagnetic", "kind_of_order_is_decided_in_this_method": true, "net_moment_μB_per_formula_unit": 1.02, "magnetisation_T": 0.22, "site_moments_μB": {"Co": 1.1, "Pt": 0.06}, "spin_polarisation_at_fermi_level_percent": 9, "with_spin_orbit": {"sizes_of_spin_moments_μB": {"Co": 1.1}, "net_spin_moment_μB_per_formula_unit": 1.03}, "without_it_on_the_same_k_points": {"sizes_of_spin_moments_μB": {"Co": 1.1}, "net_spin_moment_μB_per_formula_unit": 1.03}, "list_of_orders": [{"order": "parallel spins", "energy_meV_per_magnetic_atom": 0}, {"order": "spins opposed in none of the Co–Co pairs at 2.99 Å, none at 4.23 Å and half at 5.92 Å", "energy_meV_per_magnetic_atom": 15.1}, {"order": "spins opposed in none of the Co–Co pairs at 2.99 Å, none at 4.23 Å and all at 5.92 Å", "energy_meV_per_magnetic_atom": 35}, {"order": "spins opposed in half of the Co–Co pairs at 2.99 Å, all at 4.23 Å and none at 5.92 Å", "energy_meV_per_magnetic_atom": 73}, {"order": "spins opposed in all of the Co–Co pairs at 2.99 Å, none at 4.23 Å and none at 5.92 Å", "energy_meV_per_magnetic_atom": 175}]}, "structure": {"cell": {"a": 2.997, "c": 5.911}, "sites": [["Co", "1a", 0, 0, 0], ["Pt", "1b", 0, 0, 0.5], ["Ga", "2h", 0.5, 0.5, 0.2255]], "relaxed_in": "r²SCAN", "starting_structure": "a calculated one from the Alexandria database"}, "ground_state": {"method": "r²SCAN", "program": "dft", "energy_above_hull_meV_per_atom": 119}, "notes_on_the_results": {"notes": ["By their coarse meshes of k-points, the list's energies can be several meV off.", "No state is clearly lower than this one, of those found from nine collinear starts. The list's distances and energies, per Co, are from rougher runs with fewer k-points, on the structure relaxed from parallel spins. With the two compared states relaxed and with the full k-points, the best other state of short period (spins opposed in none of the pairs at 2.99 Å, none at 4.23 Å and all at 5.92 Å) lies 34 meV per Co higher. An order that turns over less often, as with two layers up and two down, or unevenly, as with one spin in four, lies closer to parallel spins, at +18.4 meV per Co with the full k-points, but isn't counted as the best other state. The list leaves out further states, from +78 up."]}}